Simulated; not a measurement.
{"formula": "BeSiAsP", "space_group": "Cc", "property": "lattice thermal conductivity", "of": {"temperature_K": 300}, "method": {"name": "the phonons' Boltzmann equation with three-phonon, four-phonon and isotope scattering, and wave-like tunnelling between branches, on forces from r²SCAN", "program": "The DFT code, phono3py 4.13 and FourPhonon 1.3, with our own scripts for the force constants", "known_error": "In our test of r²SCAN near 300 K on 44 crystals that are bonded in three dimensions, it lay typically 13% above single crystals' measured values and 50% above polycrystals', and one in ten was off by a factor of 2."}, "notes": ["As and P are ordered here on sites with like surroundings, over which a real sample may mix them at random. The conductivity is the ordered model's. Scattering by disorder is left out, so the disordered alloy's may be several times lower, above all where it mixes unlike masses.", "The conductivity is a mean over directions, for the perfect lattice as it is at 0 K, whether or not that survives to this temperature.", "The force constants were fitted to the forces in 178 randomly displaced supercells, with Born charges found by perturbation theory with r²SCAN.", "The strongest bonds set the cubic forces' share, which says little of a loosely held atom.", "The carriers' medians are weighted by the heat that each mode carries, and that of the free path needn't be the product of the other two. These medians follow whichever modes still carry the heat, so more scattering can raise them.", "Branches are counted from the lowest at each wavevector.", "The phonons' mesh has 1,458 wavevectors, and a listed mode's share of the heat is that of all its equivalent wavevectors together. The modes nearest Γ also stand for the longer waves that the mesh misses, so their shares, and those of the lowest frequencies, depend on the mesh.", "The grains' walls are taken to scatter every phonon. The values by axis within one grain have the bulk crystal's tunnelling.", "Wavevectors q are in the reciprocal axes of the conventional cell. After ≡ comes the shortest equivalent one.", "The remaining notes are on the crystal's structure and ground state.", "The gap in r²SCAN is typically 20 to 30% too narrow, by our tests."], "structure": {"cell": {"a": 7.39, "b": 7.39, "c": 6.372, "beta": 125.22}, "sites": [["Be", "4a", 0, 0.133, 0], ["Si", "4a", 0.0134, 0.3807, 0.4999], ["As", "4a", 0.1241, 0.1164, 0.7501], ["P", "4a", 0.1392, 0.3685, 0.2499]], "relaxed_in": "r²SCAN", "starting_structure": "a calculated one from the Open Quantum Materials Database"}, "values": {"conductivity_W_per_m_K": 76, "conductivity_by_axis_W_per_m_K": {"a": 75, "b": 75, "c": 80}, "isotopically_pure_conductivity_W_per_m_K": 77, "conductivity_in_100_nm_grains_W_per_m_K": 19, "conductivity_by_axis_within_one_100_nm_grain_W_per_m_K": {"a": 19, "b": 18, "c": 20}, "frequency_below_which_heat_is_carried_in_100_nm_grains_cm-1": {"50%": 116, "90%": 213}, "percent_of_heat_by_the_lowest_three_branches_in_100_nm_grains": 63, "lattice_thermal_diffusivity_mm2_per_s": 42, "isochoric_heat_capacity_MJ_per_m3_K": 1.83, "heat_carriers": {"median_free_path_nm": 560, "median_speed_km_per_s": 3.8, "median_lifetime_ps": 130, "percent_of_heat_capacity_that_carries_half_the_heat": 1.3}, "frequency_below_which_heat_is_carried_cm-1": {"50%": 80, "90%": 146}, "percent_of_heat_by_frequency_cm-1": {"0 to 20": 3, "20 to 40": 13, "40 to 60": 16, "60 to 80": 18, "80 to 100": 20, "100 to 120": 12, "120 to 140": 6, "140 to 160": 4, "160 to 180": 2, "180 to 200": 2, "over 200": 4}, "percent_of_heat_by_branch": {"1": 39, "2": 29, "3": 19, "4": 2, "5": 2, "6": 2, "7 to 24": 6}, "modes_that_carry_the_most_heat": [{"branch": 1, "at": "q = (0, 1/9, 0)", "equivalent_wavevectors": 2, "frequency_cm-1": 19, "speed_km_per_s": 3.9, "lifetime_ps": 2300, "percent_of_heat": 2.8}, {"branch": 3, "at": "q = (0, 0, 1/9)", "equivalent_wavevectors": 2, "frequency_cm-1": 49, "speed_km_per_s": 6.8, "lifetime_ps": 300, "percent_of_heat": 1.4}, {"branch": 1, "at": "q = (1/9, 1/9, 0)", "equivalent_wavevectors": 4, "frequency_cm-1": 33, "speed_km_per_s": 4.6, "lifetime_ps": 380, "percent_of_heat": 1.3}, {"branch": 1, "at": "q = (1/9, 1/9, −1/9)", "equivalent_wavevectors": 4, "frequency_cm-1": 34, "speed_km_per_s": 4.5, "lifetime_ps": 360, "percent_of_heat": 1.2}, {"branch": 3, "at": "q = (1/9, 1/9, 0)", "equivalent_wavevectors": 4, "frequency_cm-1": 57, "speed_km_per_s": 7.0, "lifetime_ps": 150, "percent_of_heat": 1.2}, {"branch": 3, "at": "q = (1/9, 1/9, −1/9)", "equivalent_wavevectors": 4, "frequency_cm-1": 58, "speed_km_per_s": 7.1, "lifetime_ps": 140, "percent_of_heat": 1.1}, {"branch": 3, "at": "q = (1/9, 0, −1/9)", "equivalent_wavevectors": 2, "frequency_cm-1": 48, "speed_km_per_s": 7.7, "lifetime_ps": 180, "percent_of_heat": 1.1}, {"branch": 1, "at": "q = (1/9, 0, 0)", "equivalent_wavevectors": 2, "frequency_cm-1": 25, "speed_km_per_s": 4.0, "lifetime_ps": 630, "percent_of_heat": 1.0}], "heat_capacity_weighted_anharmonic_linewidth_percent_of_frequency": 0.26, "cubic_forces_at_classical_thermal_displacements_percent_of_harmonic": 14, "four_phonon_percent_of_heat_carrying_phonons_scattering": 5, "tunnelling_percent_of_conductivity": 0}, "ground_state": {"method": "r²SCAN", "program": "dft", "energy_above_hull_meV_per_atom": 4, "magnetic_order": "none"}, "notes_on_the_results": {"notes": ["The conductivity would be 6% higher without four-phonon scattering, and unchanged in the relaxation-time approximation.", "Our own correction for the longest sound waves, which phono3py's mesh samples poorly, gives 10% of the conductivity.", "By the fitted force constants, the lowest optical mode at Γ is 147 cm⁻¹, moving the atoms mostly along a, with 75% of its kinetic energy on As and 13% on Si; and the lowest mode of the waves that double the cell, at the zone-boundary point q = (1, 0, 0) ≡ (0, 1, 0), is 107 cm⁻¹, with 72% of its kinetic energy on As and 20% on Si.", "A separate calculation of its harmonic spectrum, by frozen waves, found no imaginary mode at its own wavevectors."]}, "run_times": {"this_property": ["Drawing of randomly displaced supercells: 1 s on 4 vCPUs (Intel Xeon).", "r²SCAN single point, 74 runs: from 7 s (32 atoms, 16 k-points) to 15 s (40 atoms, 16 k-points) on 16 vCPUs (AMD EPYC), summing to 12 min.", "r²SCAN single point, 108 runs: from 8 s (24 atoms, 16 k-points) to 25 s (40 atoms, 9 k-points) on 4 vCPUs (AMD EPYC), summing to 27 min.", "r²SCAN DFPT permittivity and Born charges with their ground state (8 atoms, 147 k-points, 686-point k-mesh for the density and further k-points of its own for the field's response): 62 s on 16 vCPUs (AMD EPYC).", "phono3py and FourPhonon, phonon Boltzmann transport with three-phonon scattering and randomly sampled four-phonon processes, after a fit of force constants to given forces (8 atoms, 1,458 three-phonon q-points): 5.1 min on 16 vCPUs (AMD EPYC).", "Together these used 6.7 vCPU-hours."]}}